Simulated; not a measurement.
{"reaction": "[ZnBr(H₂O)₅]⁺ + Br⁻ ⇌ [ZnBr₂(H₂O)₂] + 3 H₂O", "what": "Binding of Br⁻, to give Zn(II) with 2 × bromide, at a net charge of 0", "ligand": {"name": "bromide", "as_a_neutral_molecule": "HBr", "SMILES_without_its_movable_protons,_and_with_its_donors_numbered": "[Br-:1]"}, "about": "An equilibrium in water at 25 °C and infinite dilution, of the sort that decides what wet etches, cleans and polishes dissolve and keep in solution. A complex here has one central atom, and is given in its lowest form found, with whatever number of bound waters that has. Ions and ligands are crossed to fill series, so many of these species would really precipitate, polymerise or react further, or form too slowly to be seen, and none of that is considered.", "series": ["Binding of Br⁻, to give M(II) with 2 × bromide, at a net charge of 0", "Binding of L, with a charge of −1, to give Zn(II) with 2 × L, at a net charge of 0", "Binding of Br⁻, to give Zn(II) with n × bromide, at a net charge of +2 − n"], "method": {"solvent": "There are two models of the water, both inside a continuum. The fuller one gives each solute 12 explicit outer waters, beyond any that are bound to its centre. The other has no outer waters. The continuum has no hydrogen bonds, and hydrates small or highly charged ions too weakly, so without outer waters a reaction that neutralises charge is often too favourable by many powers of ten.", "structures": "The learned potential OrbMol-v2, with a cheap continuum and corrections from DFT, searched the number of bound waters, the donors, the protons' places, the shape and the conformation. The lowest forms were then relaxed in B3LYP-D4 by PySCF, in C-PCM water with SMD's radii, with def2-SVP on H to F, def2-TZVP on heavier atoms (less the main groups' f functions), and diffuse functions on N, chalcogens and halogens. They were ranked by their free energy in ωB97M-V, the main method, less 8 kJ/mol for each bound water, which is our estimate of its gain from outer waters. The lowest was given outer waters, as were any close second and any likely form with one or two more bound waters, which may last only among outer ones. The lowest of those was then taken, by that method and the potential's vibrations, or by DFT's own where those were in doubt. It's used in every method. The model with no outer waters uses the form from which that cluster was begun, which needn't be its own lowest. Except under its clusters, a species is described below as it is with no outer waters.", "outer_waters": "The learned potential searched about 250 arrangements of the outer waters on that form, and B3LYP-D4 relaxed the whole of the likeliest cluster in which the solute keeps its protons and ligands. Its vibrations are from one-sided differences of DFT's forces, less the potential's estimate of their anharmonic error. A solute X has the chemical potential of X(H₂O)₁₂, less that of (H₂O)₁₂ at a twelfth of the liquid's concentration. One minimum so stands for the liquid's many arrangements. Bound waters may come off as it relaxes, which leaves more than 12 outer ones, and those further ones are subtracted at water's own chemical potential. The solute's conformation isn't searched again among the waters, so it may keep an inner hydrogen bond that they would really open. A free ligand, or an ion with only water's ligands, usually has the mean of two or three independent searches. Any CCSD(T) value with outer waters is ωB97M-V's, plus what CCSD(T) changes in the reaction without them, in which each proton is for this counted as H₃O⁺ less H₂O. There is none if a species has another form among the waters.", "free_energies": "All methods share the terms for nuclear motion: a rigid rotor with B3LYP-D4's unscaled harmonic vibrations, from differences of its forces, with Grimme's free-rotor entropy for modes under about 100 cm⁻¹. Small imaginary wavenumbers, which waters' nearly free turns often give, count as real. The terms include the spin's multiplicity and the symmetry number, which for a complex and its clusters is that of its donors on the nearest ideal polyhedron, halved if it's chiral and its ligand isn't. A linear complex has the whole molecule's, if that is larger. Other forms, conformers and orbital degeneracy aren't counted. Solutes are at 1 mol/L, and water is the pure liquid.", "energies": "Final energies are single points by PySCF, in the def2-TZVPD basis with density fitting, in SMD's continuum of water at 25 °C, with SMD18's radii for Br and I and at least 2 Å for each metal. Elements past Kr have def2's scalar-relativistic core potentials, and there is no other relativity, no spin–orbit coupling and no counterpoise correction. The second continuum is C-PCM, with 1.2 times the van der Waals radii (1.32 Å for H, and at least 2.4 Å for metals) and no surface tensions. The values in a vacuum are on the same structures. There most ions with two or more negative charges don't bind their last electrons, which only the basis holds in. CCSD(T) is a composite estimate of its basis limit in a vacuum, with ωB97M-V's solvation energy added: Hartree–Fock in quadruple zeta, MP2's correlation extrapolated from triple and quadruple zeta (both by PySCF), and Psi4's DLPNO-CCSD(T) less its local MP2 in triple zeta, with its normal cut-offs, but for a tight one on pairs and looser ones on triples. The bases are jun-cc-pV(n+d)Z for H, B to F and Al to Cl, cc-pwCVnZ for the d block, and aug-cc-pwCVnZ less its highest diffuse shell for the heavier p block, with core potentials from Cu on. The d block's outer cores and the heavier p block's d shells are correlated, and other cores are frozen. On 14 small reactions of ours, the local approximation was 0.014 eV (0.6% of their mean size) from canonical CCSD(T) on average, and at most 0.04 eV (3%), and bound every complex a little too weakly.", "water": "With outer waters, a water molecule's chemical potential is the step from (H₂O)₁₂ to (H₂O)₁₃, by the means of about 16 searches of each. Without them, it's that of one molecule in the continuum, at 55.34 mol/L.", "properties": "Charges, spins and Wiberg's bond orders are of ωB97M-V's orbitals in SMD, in intrinsic atomic orbitals that are built on the free atoms' Hartree–Fock orbitals. The frontier levels are that calculation's too, where the lowest empty one is often a diffuse state, and the dipole is about the centre of mass.", "tests": "Of 464 species that were searched again with twice the starts, 13 came out over 14 kJ/mol lower with outer waters, which is 2.5 powers of ten in a constant, and 13 as much higher. The largest fall was 25 kJ/mol. Of 925 searches of outer waters on ions that had several, 1 ended over 25 kJ/mol above their middle one, or the lower of two. Such a stray is left out, but wouldn't be noticed in a complex with a ligand, which nearly always has only one. In 189 reactions with no outer waters, ωB97M-V/def2-QZVPPD was 2.9 kJ/mol from the main method on average (4.2% of their free energies' mean size). In 189 reactions with no outer waters, ωB97M-V by Psi4 was 0.9 kJ/mol from the main method on average (1.3% of their free energies' mean size).", "runs": "The runs below include those on rival forms, whose warnings needn't apply to the forms that are used."}, "doubts": ["Some of these results are doubtful; see the notes after them."], "results": [{"model": "with 12 outer waters", "equation": "[ZnBr(H₂O)₅]⁺ + Br⁻ ⇌ [ZnBr₂(H₂O)₂] + 3 H₂O", "known_error": "Against 553 binding constants that were measured, or follow from measured constants, ωB97M-V's values with 12 outer waters were 2.5 powers of ten off on average (50% of their mean size), with a mean error of +1.8. The other methods' average misses were: PBE0-D3(BJ) 3.3, r²SCAN-D4 2.9, CCSD(T) 2.5 (on 131). Between like-charged cases that differ only in the ion or the ligand, the 2741 changes were off by 67% of their measured mean size, and 92% of the 1754 of a power of ten or more had the right sign. Within one oxidation state, the 2708 changes were off by 67% of their measured mean size, and 92% of the 1736 of a power of ten or more had the right sign. The check of ωB97M-V, whose marks were 2 powers of ten, 50% and 85%, was missed. For the 270 with a ligand that we class, like this one, as binding by one donor, the mean error was +0.3, with a standard deviation of 1.9. For the 47 with this case's charges, the mean error was +0.0, with a standard deviation of 2.1. For the 45 with this ion, the mean error was +2.7, with a standard deviation of 2.1. For the 9 with this ligand, the mean error was −0.7, with a standard deviation of 1.3.", "scatter": "Independent searches of one solute's outer waters scatter by about 6 kJ/mol, which here is a standard deviation of about 1.5 in the value.", "log₁₀ K of binding": {"ωB97M-V": 0.8, "PBE0-D3(BJ)": 4.4, "r²SCAN-D4": 1.1, "CCSD(T)": 4.4}, "agreement": "The 4 methods agree in sign, and span 3.6. They share the structures and the model of the water, whose errors aren't in that spread."}, {"model": "with no outer waters", "equation": "[ZnBr(H₂O)₅]⁺ + Br⁻ ⇌ [ZnBr₂(H₂O)₂] + 3 H₂O", "known_error": "Against 553 binding constants that were measured, or follow from measured constants, ωB97M-V's values with no outer waters were 9.3 powers of ten off on average (185% of their mean size), with a mean error of +9.3. The other methods' average misses were: PBE0-D3(BJ) 10.0, r²SCAN-D4 10.1, LC-ωPBE-D3(BJ) 10.4, CCSD(T) 9.1 (on 188). Between like-charged cases that differ only in the ion or the ligand, the 2741 changes were off by 121% of their measured mean size, and 93% of the 1754 of a power of ten or more had the right sign. Within one oxidation state, the 2708 changes were off by 120% of their measured mean size, and 93% of the 1736 of a power of ten or more had the right sign. The check of ωB97M-V, whose marks were 2 powers of ten, 50% and 85%, was missed. For the 270 with a ligand that we class, like this one, as binding by one donor, the mean error was +6.9, with a standard deviation of 5.1. For the 47 with this case's charges, the mean error was +7.4, with a standard deviation of 4.2. For the 45 with this ion, the mean error was +8.0, with a standard deviation of 5.3. For the 9 with this ligand, the mean error was +8.0, with a standard deviation of 1.6.", "log₁₀ K of binding": {"ωB97M-V": 9.1, "PBE0-D3(BJ)": 11.0, "r²SCAN-D4": 8.7, "LC-ωPBE-D3(BJ)": 11.9, "CCSD(T)": 12.7}, "agreement": "The 5 methods agree in sign, and span 4.0, or 44% of ωB97M-V's value. They share the structures and the model of the water, whose errors aren't in that spread.", "in_another_continuum": {"ωB97M-V in C-PCM": 5.0}}], "free_energy's_parts_kJ_per_mol": {"ωB97M-V energy in a vacuum": -385.7, "ωB97M-V SMD solvation": 394.3, "B3LYP-D4 nuclear motion, with spin and symmetry": -60.7, "total with no outer waters": -52.1, "ωB97M-V change to the model with outer waters": 47.6, "total with 12 outer waters": -4.5}, "species": [{"species": "[ZnBr(H₂O)₅]⁺", "spin": "singlet", "coordination_number": 6, "shape": "octahedral", "opposite_each_other": ["Br and H₂O", "H₂O and H₂O", "H₂O and H₂O"], "bonds_to_the_centre": [{"donor": "Br", "B3LYP-D4_lengths_Å": [2.487], "ωB97M-V_bond_orders": [0.25]}, {"donor": "H₂O", "B3LYP-D4_lengths_Å": [2.157, 2.158, 2.165, 2.178, 2.182], "ωB97M-V_bond_orders": [0.1, 0.1, 0.1, 0.09, 0.1]}], "ωB97M-V_charges_e": {"Zn": 1.52, "Br": -0.81, "H₂O, on average": 0.06}, "most_positive_proton": {"on": "O", "ωB97M-V_charge_e": 0.432, "B3LYP-D4_bond_length_Å": 0.971}, "ωB97M-V_levels_eV": {"highest filled": -9.527, "lowest empty": 0.422}, "ωB97M-V_dipole_D": 16.35, "ωB97M-V_SMD_solvation_energy_kJ_per_mol": -375.4, "CCSD_T1_diagnostic": 0.0093, "B3LYP-D4_zero_point_energy_kJ_per_mol": 321.1, "symmetry_number": 4, "searched": {"relaxations by the learned potential": 132, "constitutions ranked by DFT": 4, "forms that DFT began to relax": 6}, "other_forms": [{"form": "[ZnBr(H₂O)₄]⁺", "spin": "singlet", "shape": "trigonal bipyramidal", "donors": {"Br": 1, "H₂O": 4}, "free_energy_above_it_with_no_outer_waters_kJ_per_mol": {"ωB97M-V": -1.9, "PBE0-D3(BJ)": -5.4, "r²SCAN-D4": 0.1, "LC-ωPBE-D3(BJ)": -7.7}}, {"form": "[ZnBr(H₂O)₃]⁺", "spin": "singlet", "shape": "tetrahedral", "donors": {"Br": 1, "H₂O": 3}, "free_energy_above_it_with_no_outer_waters_kJ_per_mol": {"ωB97M-V": 1.5, "PBE0-D3(BJ)": -5.3, "r²SCAN-D4": 6.6, "LC-ωPBE-D3(BJ)": -10.0}}], "forms_compared_with_outer_waters": {"about": "Each is from its own search, and as DFT left it. Their free energies are by ωB97M-V and the learned potential's vibrations, and are unsure by about 10 kJ/mol. ", "forms": [{"form": "[ZnBr(H₂O)₅]⁺", "spin": "singlet", "shape": "octahedral", "donors": {"Br": 1, "H₂O": 5}, "free_energy_kJ_per_mol": 0}, {"form": "[ZnBr(H₂O)₄]⁺", "spin": "singlet", "shape": "trigonal bipyramidal", "donors": {"Br": 1, "H₂O": 4}, "free_energy_kJ_per_mol": 1}]}, "its_clusters_with_outer_waters": [{"hydrogen_bonds_given_to_the_outer_waters": 10, "hydrogen_bonds_taken_from_them": 7, "ωB97M-V_charge_on_them_e": 0.38, "B3LYP-D4_bonds_to_the_centre_Å": {"Br": [2.629], "H₂O": [2.122, 2.133, 2.168, 2.179, 2.191]}, "ωB97M-V_chemical_potential_less_that_with_no_outer_waters_kJ_per_mol": -11.2}]}, {"species": "Br⁻", "spin": "singlet", "ωB97M-V_most_negative_donor's_charge_e": -1.0, "ωB97M-V_levels_eV": {"highest filled": -8.432, "lowest empty": 1.622}, "ωB97M-V_dipole_D": 0.0, "ωB97M-V_SMD_solvation_energy_kJ_per_mol": -253.0, "CCSD_T1_diagnostic": 0.0053, "B3LYP-D4_zero_point_energy_kJ_per_mol": 0.0, "symmetry_number": 1, "its_clusters_with_outer_waters": [{"hydrogen_bonds_given_to_the_outer_waters": 0, "hydrogen_bonds_taken_from_them": 4, "ωB97M-V_charge_on_them_e": -0.25, "ωB97M-V_chemical_potential_less_that_with_no_outer_waters_kJ_per_mol": -22.8}, {"hydrogen_bonds_given_to_the_outer_waters": 0, "hydrogen_bonds_taken_from_them": 5, "ωB97M-V_charge_on_them_e": -0.27, "ωB97M-V_chemical_potential_less_that_with_no_outer_waters_kJ_per_mol": -19.4}, {"hydrogen_bonds_given_to_the_outer_waters": 0, "hydrogen_bonds_taken_from_them": 4, "ωB97M-V_charge_on_them_e": -0.24, "ωB97M-V_chemical_potential_less_that_with_no_outer_waters_kJ_per_mol": -23.0}]}, {"species": "[ZnBr₂(H₂O)₂]", "spin": "singlet", "coordination_number": 4, "shape": "tetrahedral", "bonds_to_the_centre": [{"donor": "Br", "B3LYP-D4_lengths_Å": [2.382, 2.383], "ωB97M-V_bond_orders": [0.3, 0.3]}, {"donor": "H₂O", "B3LYP-D4_lengths_Å": [2.083, 2.083], "ωB97M-V_bond_orders": [0.11, 0.11]}], "ωB97M-V_charges_e": {"Zn": 1.43, "Br, on average": -0.78, "H₂O, on average": 0.07}, "most_positive_proton": {"on": "O", "ωB97M-V_charge_e": 0.442, "B3LYP-D4_bond_length_Å": 0.973}, "ωB97M-V_levels_eV": {"highest filled": -9.629, "lowest empty": 0.658}, "ωB97M-V_dipole_D": 13.8, "ωB97M-V_SMD_solvation_energy_kJ_per_mol": -141.7, "CCSD_T1_diagnostic": 0.0089, "B3LYP-D4_zero_point_energy_kJ_per_mol": 132.5, "symmetry_number": 2, "searched": {"relaxations by the learned potential": 132, "constitutions ranked by DFT": 8, "forms that DFT began to relax": 6}, "other_forms": [{"form": "[ZnBr₂(H₂O)₃]", "spin": "singlet", "shape": "trigonal bipyramidal", "donors": {"Br": 2, "H₂O": 3}, "free_energy_above_it_with_no_outer_waters_kJ_per_mol": {"ωB97M-V": 5.1, "PBE0-D3(BJ)": 8.5, "r²SCAN-D4": 3.8, "LC-ωPBE-D3(BJ)": 10.9}}, {"form": "[ZnBr₂(H₂O)₄]", "spin": "singlet", "shape": "octahedral", "donors": {"Br": 2, "H₂O": 4}, "free_energy_above_it_with_no_outer_waters_kJ_per_mol": {"ωB97M-V": 28.0, "PBE0-D3(BJ)": 36.1, "r²SCAN-D4": 25.8, "LC-ωPBE-D3(BJ)": 40.7}}], "B3LYP-D4_harmonic_wavenumbers_cm⁻¹": "58 72 82 86 99 105 135 199 259 314 337 439 459 616 631 1587 1589 3733 3735 3806 3807", "B3LYP-D4_atoms_Å": "Zn 0.000 0.000 0.000; Br 0.350 -1.566 -1.760; Br -2.109 0.898 0.650; O 0.891 -0.793 1.709; O 1.273 1.613 -0.339; H 1.819 -1.061 1.600; H 1.291 2.274 0.374; H 0.877 -0.212 2.488; H 2.203 1.378 -0.499", "forms_compared_with_outer_waters": {"about": "Each is from its own search, and as DFT left it. Their free energies are by ωB97M-V and the learned potential's vibrations, and are unsure by about 10 kJ/mol. ", "forms": [{"form": "[ZnBr₂(H₂O)₂]", "spin": "singlet", "shape": "tetrahedral", "donors": {"Br": 2, "H₂O": 2}, "free_energy_kJ_per_mol": 0}, {"form": "[ZnBr₂(H₂O)₃]", "spin": "singlet", "shape": "trigonal bipyramidal", "donors": {"Br": 2, "H₂O": 3}, "free_energy_kJ_per_mol": 15}, {"form": "[ZnBr₂(H₂O)₄]", "spin": "singlet", "shape": "octahedral", "donors": {"Br": 2, "H₂O": 4}, "free_energy_kJ_per_mol": 22}]}, "its_clusters_with_outer_waters": [{"hydrogen_bonds_given_to_the_outer_waters": 4, "hydrogen_bonds_taken_from_them": 3, "ωB97M-V_charge_on_them_e": 0.21, "B3LYP-D4_bonds_to_the_centre_Å": {"Br": [2.419, 2.42], "H₂O": [2.028, 2.038]}, "ωB97M-V_chemical_potential_less_that_with_no_outer_waters_kJ_per_mol": -12.4}], "the_first_cluster's_B3LYP-D4_atoms_Å": "Zn 0.000 0.000 0.000; Br -0.337 -1.502 -1.867; Br -1.864 1.353 0.738; O 0.704 -1.119 1.538; O 1.594 1.171 -0.494; H 1.360 -1.766 1.173; H 1.702 2.021 0.037; H 1.187 -0.581 2.234; H 2.446 0.659 -0.424; O 4.434 3.523 1.663; H 3.505 3.576 1.323; H 4.995 3.746 0.904; O 4.390 0.810 2.230; H 4.465 1.773 2.026; H 4.257 0.379 1.356; O 0.866 1.847 -3.084; H 0.479 1.017 -3.407; H 1.239 1.610 -2.204; O 1.831 3.403 0.874; H 1.349 4.112 0.376; H 1.299 3.221 1.691; O 1.957 0.376 3.322; H 2.873 0.552 2.974; H 2.063 -0.014 4.222; O 2.408 -2.689 0.125; H 2.833 -3.543 0.393; H 1.870 -2.883 -0.660; O -1.111 3.428 -1.959; H -0.450 2.860 -2.426; H -1.440 2.864 -1.235; O 0.412 5.228 -0.568; H 0.944 5.735 -1.200; H -0.143 4.622 -1.124; O 3.768 -0.366 -0.220; H 3.372 -1.271 -0.138; H 4.406 -0.413 -0.949; O 0.405 2.605 3.057; H 0.952 1.795 3.221; H -0.378 2.273 2.581; O 2.144 -0.724 5.847; H 2.305 -0.047 6.525; H 2.884 -1.344 5.945; O 3.586 -5.030 0.858; H 4.546 -4.942 0.968; H 3.272 -5.361 1.714"}], "notes_on_the_results": {"doubts": ["[ZnBr₂(H₂O)₂]: In a cluster with outer waters: It has an imaginary wavenumber of 146i cm⁻¹, which was counted as real, so it may not be a minimum."]}, "run_times": ["a search by a learned potential (OrbMol-v2, with a cheap continuum), with single points and forces by B3LYP-D4 in C-PCM water in PySCF, 2 runs (15 to 17 atoms): 187 to 218 s each on 8 vCPUs (AMD EPYC).", "relaxation of the likeliest forms by B3LYP-D4 in C-PCM water, in PySCF, 3 runs (11 to 17 atoms): 92 to 396 s each on 8 vCPUs (AMD EPYC).", "a search by a learned potential (OrbMol-v2, with a cheap continuum), with single points by B3LYP-D4 in C-PCM water in PySCF (3 atoms): 18 s on 8 vCPUs (AMD EPYC).", "relaxation of the likeliest forms by B3LYP-D4 in C-PCM water, in PySCF (3 atoms): 17 s on 4 vCPUs (AMD EPYC).", "vibrations by B3LYP-D4 in C-PCM water, in PySCF, 3 runs (3 to 11 atoms): 5 to 299 s each on 4 vCPUs (AMD EPYC).", "def2-TZVPD single points in PySCF, in four functionals in SMD water, and in ωB97M-V also in C-PCM and a vacuum, 10 runs (1 to 17 atoms): 11 to 412 s each on 4 vCPUs (AMD EPYC, Intel Xeon).", "vibrations by B3LYP-D4 in C-PCM water, in PySCF, 4 runs (12 to 17 atoms): 176 to 280 s each on 16 vCPUs (AMD EPYC, Intel Xeon).", "a search of outer waters by a learned potential (OrbMol-v2, with a cheap continuum), 8 runs (37 to 53 atoms): 426 to 1,016 s each on 32 vCPUs (AMD EPYC, Intel Xeon).", "relaxation with outer waters by B3LYP-D4 in C-PCM water, in PySCF, 8 runs (37 to 53 atoms): 309 to 1,185 s each on 16 vCPUs (AMD EPYC, Intel Xeon).", "def2-TZVPD single points in PySCF, in three functionals in SMD water, 4 runs (45 to 53 atoms): 721 to 1,140 s each on 16 vCPUs (AMD EPYC).", "vibrations with outer waters by B3LYP-D4 in C-PCM water, in PySCF, 7 runs (37 to 53 atoms): 790 to 2,674 s each on 32 vCPUs (AMD EPYC, Intel Xeon).", "single point by B3LYP-D4 in C-PCM water, in PySCF (1 atoms): 13 s on 4 vCPUs (AMD EPYC).", "def2-TZVPD single points in PySCF, in three functionals in SMD water, 3 runs (37 atoms): 606 to 923 s each on 8 vCPUs (AMD EPYC).", "a search for forms with more bound waters by a learned potential (OrbMol-v2, with a cheap continuum), with single points by B3LYP-D4 in C-PCM water in PySCF (15 atoms): 40 s on 8 vCPUs (AMD EPYC).", "def2-TZVPD single points in PySCF, in three functionals in SMD water (51 atoms): 757 s on 32 vCPUs (Intel Xeon)."]}